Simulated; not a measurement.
{"material": "P6₃/mcm Y₅Si₃(0001) on Pa-3 PdAs₂(111)", "family": "joints between two conductors", "design": {"substrate": "PdAs2", "film": "Y5Si3", "fit": 1}, "method": "One abrupt interface between two stoichiometric slabs in vacuum, at 0 K, with the film strained to the substrate. Indices are on the axes of each space group's standard setting. Each crystal was relaxed beforehand in r²SCAN+rVV10 in VASP. The learned potential PET-MAD ranked its faces and endings, and with D3 chose the arrangement, and but for magnetic metals and some other magnets set the film's thinning and inner displacements and each slab's far face, which DFT holds as they are. r²SCAN+rVV10 in our DFT code (PAW, 480 eV, dipole correction) relaxed up to 6 Å on each side of the interface, and the same atoms of each slab alone, for up to three pairs of endings. The values are those of the pair with the highest work of separation less the cost of its two cuts, which is the potential's less what the bare slabs gain in DFT. That pair's bare substrate is then looked up in a table, made once beforehand, of the slabs that this library's calculations relaxed for the same cut of that face. The lowest in the same cell and on the same k-mesh is taken, unless one on another mesh, or in a smaller cell that tiles this one, is clearly lower. Any with more paired anions is passed over. The table's slab is run as it stands, in this cell and on this k-mesh, and here it's 0.06 J/m² lower than the search's own. So the work of separation, the substrate's bare levels and the contact potential are that slab's. The bare film is the search's own, and may not be its lowest.", "check_against_measurements": {"summary": "The works were compared with published values for 30 pairs. The 6 pairs of solid elements, whose values rest on estimated surface energies, were 0.27 J/m² off (root mean square), but the 24 of a metal on a carbide, nitride or boride, mostly measured as liquid drops and then raised by 28% (the median by which the solid metals' calculated surface energies exceed their liquids' measured surface tensions), were 1.3 J/m² too high on average, and their differences hardly beat predicting none (1.15 against 1.26 J/m²). The work functions of 41 faces, nearly all of elements, were 0.31 eV off, and 0.11 eV too low on average. Works between other compounds, and the distance, are unchecked. About a fifth of the library was added after this comparison: most of its magnets, ordered alloys and semimetals, every crystal of over 24 atoms, and those with Pr, Nd or a noble gas.", "properties": {"work of separation": {"bar": "missed, with an error in a change of 1.18 J/m², against a bar of 0.45 and 1.44 for predicting no change", "least_change_taken_as_resolved": "1.45 J/m²"}, "contact potential": {"bar": "missed, with an error in a change of 0.41 eV, against a bar of 0.30 and 0.82 for predicting no change", "least_change_taken_as_resolved": "0.45 eV"}}}, "warnings": ["Nothing tests how far the two crystals would react in time, or whether this interface could be grown. Other faces, endings or oxygen contents can give very different values."], "caution": "Some of these results are doubtful; see the notes after them.", "substrate": {"formula": "PdAs2", "space_group": "Pa-3", "lattice_lengths_A": [6.01, 6.01, 6.01], "face": "(111)", "cells_in_the_ending": 1, "outer_planes_before_relaxing": "As₃, As at 0.8 Å, Pd₄ at 1.3 Å, As at 1.9 Å", "on_the_relaxed_bare_face": "each element's outermost atom lies at a depth of 0.0 Å for As and 1.5 Å for Pd", "bare_work_function_eV": 4.95}, "film": {"formula": "Y5Si3", "space_group": "P6_3/mcm", "lattice_lengths_A": [8.437, 8.437, 6.378], "face": "(0001)", "cells_in_the_ending": 1, "outer_planes_before_relaxing": "Y₂, Y₃Si₃ at 1.6 Å", "on_the_relaxed_bare_face": "each element's outermost atom lies at a depth of 0.0 Å for Y and 1.4 Å for Si", "note": "The lattice lengths are the unstrained crystal's, and the bare levels the strained film's.", "bare_work_function_eV": 2.39}, "fit": "1 cell of Y₅Si₃(0001) on 1 of PdAs₂(111), with [11-20] along [10-1], in 62.6 Å² and 80 atoms; the film is strained by +0.7% and +0.7% in the plane and −0.4% along its normal", "values": {"work_of_separation_J_per_m2": 3.39, "shortest_distance_across_A": 2.45, "contact_potential_eV": -2.56}, "standard_errors": {}, "definitions": {"work_of_separation_J_per_m2": "The energy to part the interface into two relaxed slabs, with the film still strained.", "shortest_distance_across_A": "The shortest distance between an atom of the substrate and one of the film.", "contact_potential_eV": "The film's work function less the substrate's, on the bare faces that join."}, "search": ["the learned potential PET-MAD, with D3's dispersion, relaxed 120 placings of 9 pairs of endings, and has a work of separation of 3.63 J/m² for this one, against its own bare slabs", "PdAs₂ ends, before relaxing and in one cell of its face, in As₃, As at 0.8 Å, Pd₄ at 1.3 Å, As at 1.9 Å", "Y₅Si₃ ends, before relaxing and in one cell of its face, in Y₂, Y₃Si₃ at 1.6 Å"], "other_endings": ["with PdAs₂ ending in As, Pd₄ at 0.5 Å, As at 1.0 Å, As₃ at 1.9 Å, the search's own cells rank 0.14 J/m² behind in the same DFT, and that pair was taken no further", "with PdAs₂ ending in As₃, As₃ at 0.8 Å, As at 1.6 Å, Pd₄ at 2.1 Å, the search's own cells rank 0.35 J/m² behind in the same DFT, and that pair was taken no further"], "bonding": "shortest distance across 2.45 Å (Si–As, the film's atom first); contacts within 1.17 times their covalent radii and 0.7 Å of both atoms' shortest: Si–As 4.8 per nm² at 2.45–2.49 Å, Y–Pd 8.0 per nm² at 2.81–3.42 Å, Y–As 22.4 per nm² at 2.82–3.49 Å", "structure": {"cell_A": [[8.499, 0.0, 0.0], [-4.25, 7.361, 0.0], [0.0, 0.0, 38.4]], "symbols": "As As As As Pd Pd Pd Pd As As As As As As As As Pd Pd Pd Pd As As As As As As As As Pd Pd Pd Pd As As As As As As As As Pd Pd Pd Pd As As As As Y Y Y Si Si Si Y Y Y Y Y Si Si Si Y Y Y Y Y Si Si Si Y Y Y Y Y Si Si Si Y Y", "substrate_atoms": 48, "positions_from_the_learned_potential_A": [[6.58, 1.35, 7.2], [4.04, 5.02, 7.21], [2.14, 0.98, 7.21], [4.25, 2.45, 6.78], [0.0, 0.0, 8.22], [4.28, 0.15, 8.23], [6.23, 3.62, 8.23], [2.24, 3.59, 8.23], [-0.0, 4.9, 8.56], [5.24, 5.47, 9.51], [1.15, 1.8, 9.51], [6.37, 0.1, 9.51], [3.25, 4.33, 10.35], [3.12, 0.65, 10.35], [6.38, 2.38, 10.35], [0.0, 4.91, 11.03], [4.25, 2.45, 11.67], [-0.01, 2.47, 11.69], [2.12, 6.12, 11.69], [-2.11, 6.14, 11.69], [0.0, 0.0, 12.21], [5.24, 0.57, 13.02], [5.39, 4.25, 13.02], [2.12, 2.54, 13.02], [-0.99, 6.79, 13.82], [-1.14, 3.11, 13.82], [2.12, 4.82, 13.82], [0.0, 0.0, 14.63], [-0.01, 4.89, 15.13], [4.26, 4.92, 15.18], [2.13, 1.23, 15.15], [6.38, 1.23, 15.15], [4.25, 2.48, 15.69], [0.92, 2.98, 16.46], [1.16, 6.68, 16.39], [-2.12, 5.03, 16.54], [-1.02, 1.82, 17.37], [3.09, 5.59, 17.36], [-2.07, 7.35, 17.36], [4.2, 2.59, 18.13], [-4.2, 7.34, 18.72], [4.38, 0.11, 18.48], [6.36, 3.7, 18.66], [2.04, 3.69, 18.58], [-0.08, 5.05, 19.26], [5.29, 5.4, 20.24], [0.59, 2.68, 20.38], [5.57, 1.18, 20.44], [5.56, 1.1, 31.62], [0.47, 3.06, 31.62], [5.56, 5.03, 31.62], [-0.22, 5.81, 31.56], [3.51, 3.06, 31.55], [8.28, 0.31, 31.56], [2.44, 0.61, 30.35], [2.44, 5.52, 30.35], [-0.75, 4.89, 28.62], [4.58, 3.06, 28.62], [7.75, 1.23, 28.62], [5.04, 0.2, 28.64], [1.5, 3.06, 28.65], [5.04, 5.93, 28.65], [2.44, 5.51, 27.07], [2.44, 0.61, 27.06], [5.64, 1.26, 25.47], [0.28, 3.07, 25.47], [5.66, 4.85, 25.41], [-0.13, 5.96, 25.48], [3.35, 3.08, 25.47], [8.36, 0.17, 25.44], [2.47, 0.63, 23.91], [2.4, 5.52, 23.89], [-0.77, 4.84, 22.16], [4.57, 3.16, 22.22], [7.72, 1.28, 22.42], [4.94, 0.08, 22.53], [1.67, 3.06, 22.52], [4.97, 6.09, 22.58], [2.39, 5.82, 20.46], [2.5, 0.58, 20.5]], "relaxed_positions_A": [[6.58, 1.35, 7.2], [4.04, 5.02, 7.21], [2.14, 0.98, 7.21], [4.25, 2.45, 6.78], [0.0, 0.0, 8.22], [4.28, 0.15, 8.23], [6.23, 3.62, 8.23], [2.24, 3.59, 8.23], [-0.0, 4.9, 8.56], [5.24, 5.47, 9.51], [1.15, 1.8, 9.51], [6.37, 0.1, 9.51], [3.25, 4.33, 10.35], [3.12, 0.65, 10.35], [6.38, 2.38, 10.35], [0.0, 4.91, 11.03], [4.25, 2.45, 11.67], [-0.01, 2.47, 11.69], [2.12, 6.12, 11.69], [-2.11, 6.14, 11.69], [0.0, 0.0, 12.21], [5.24, 0.57, 13.02], [5.39, 4.25, 13.02], [2.12, 2.54, 13.02], [-0.99, 6.79, 13.82], [-1.14, 3.11, 13.82], [2.12, 4.82, 13.82], [0.0, 0.0, 14.63], [-0.01, 4.89, 15.12], [4.26, 4.92, 15.18], [2.12, 1.24, 15.14], [6.38, 1.22, 15.15], [4.24, 2.48, 15.69], [0.94, 2.99, 16.47], [1.16, 6.65, 16.41], [-2.1, 5.05, 16.53], [-1.01, 1.81, 17.35], [3.11, 5.58, 17.36], [-2.03, 7.38, 17.34], [4.21, 2.61, 18.13], [-4.19, 7.35, 18.67], [4.42, 0.15, 18.49], [6.39, 3.73, 18.61], [2.05, 3.71, 18.62], [-0.06, 5.08, 19.24], [5.32, 5.41, 20.27], [0.48, 2.62, 20.33], [5.6, 1.22, 20.5], [5.55, 1.13, 31.66], [0.46, 3.09, 31.66], [5.55, 5.06, 31.66], [-0.23, 5.84, 31.6], [3.51, 3.09, 31.6], [8.27, 0.34, 31.6], [2.43, 0.64, 30.39], [2.43, 5.55, 30.39], [-0.76, 4.92, 28.66], [4.57, 3.09, 28.66], [7.74, 1.26, 28.66], [5.03, 0.23, 28.69], [1.5, 3.09, 28.69], [5.03, 5.96, 28.69], [2.43, 5.54, 27.11], [2.43, 0.64, 27.11], [5.64, 1.27, 25.53], [0.26, 3.1, 25.52], [5.65, 4.89, 25.46], [-0.15, 5.99, 25.51], [3.33, 3.11, 25.54], [8.36, 0.18, 25.46], [2.47, 0.7, 23.94], [2.37, 5.49, 23.93], [-0.79, 4.88, 22.16], [4.59, 3.18, 22.29], [7.74, 1.27, 22.49], [4.92, 0.11, 22.57], [1.66, 3.09, 22.44], [4.96, 6.12, 22.64], [2.41, 5.85, 20.47], [2.5, 0.65, 20.47]], "largest_force_eV_per_A": 0.031}, "notes_on_the_results": {"warnings": ["The joined cell has rearranged, moving an atom of As in PdAs₂ by 1.5 Å, and another search could end elsewhere.", "Alone, the slab of PdAs₂ has rearranged, moving an atom of As by 2.2 Å. Its bare levels are that slab's, and the work is measured against it.", "The method joins the film to the table's slab again only where under 0.5 J/m² of work is left, so this joined cell is the search's own, and may not be the lowest. A lower one would have a higher work, and could have another line-up and dipole.", "The comparison with measurements had each search's own bare slabs and joined cell, so it doesn't test a work that is found this way."]}, "run_times": ["structure search with the learned potential PET-MAD and D3 (80 atoms): 423 s on 16 vCPUs (AMD EPYC).", "r²SCAN+rVV10 relaxation of a slab in our DFT code, 7 runs (32 to 80 atoms): 75 to 181 s each on 16 vCPUs (Intel Xeon).", "r²SCAN+rVV10 single point of a slab in our DFT code, 7 runs (32 to 80 atoms): 29 to 289 s each on 16 vCPUs (Intel Xeon).", "r²SCAN+rVV10 single point of the table's slab in our DFT code (48 atoms): 58 s on 16 vCPUs (AMD EPYC)."]}